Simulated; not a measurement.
{"formula": "Sc3MoRu4", "space_group": "P4/mmm", "property": "optical response and colour of a metal", "method": {"name": "r²SCAN", "program": "dft", "known_error": "In our tests on 21 metals, its reflectance near 633 nm missed the measured one by 4 percentage points in the median, but by 19 to 28 in copper, TiN and AuAl₂, and in an earlier test by 38 in VN."}, "notes": ["The spectrum is that of independent particles, without local fields or spin–orbit coupling. The free electrons' damping isn't calculated, but taken as 0.1 eV. The transitions between bands are smeared by 0.1 eV, and their lifetimes, which would smooth peaks and dips, are left out.", "A reflectance is a flat surface's at normal incidence, and the colour is that of its mirror reflection in daylight. They and ε are means over polarisations. The film is free-standing and has that mean ε, and the sunlight is AM1.5G. The sphere is far smaller than the wavelength, and a value for a range is a mean over photon energy.", "The lowest plasmon is taken as the first energy at which ε₁ rises through zero with an ε₂ under 2, or under 5 if that zero is sharp. The strongest peak of energy loss can lie far higher. Over 8 eV ε₁ often grazes zero, so the plasmon can be many eV wide, and another zero could have counted. Its energy hasn't been tested against measurement."], "values": {"unscreened_plasma_energy_of_free_electrons_eV": 4.6, "least_unscreened_plasma_energy_over_polarisations_eV": 2.57, "polarisation_of_plasmon_and_onset": "across c", "lowest_plasmon_eV": 10.94, "interband_onset_eV": null, "reflectance_percent": {"450 nm": 53, "550 nm": 53, "633 nm": 59, "650 nm": 60}, "permittivity_at_633_nm": {"ε1": -1.5, "ε2": 25}, "interband_ε2": {"0.5 eV": 70, "0.75 eV": 26, "1 eV": 24, "1.25 eV": 28, "1.5 eV": 35, "2 eV": 24, "3 eV": 21, "5 eV": 13}, "plasmonic_quality_−ε1/ε2_at_633_nm": 0.06, "colour_CIELAB": {"L*": 78, "a*": 3, "b*": 1, "C*": 3}, "sunlight_absorbed_by_an_opaque_piece_percent": 40, "daylight_through_a_10_nm_film_percent": 20, "width_of_hyperbolic_range_eV": 0.0, "absorption_of_a_small_sphere_in_water_um2_per_um3": {"400 to 700 nm": 11, "700 to 1350 nm": 4.3}, "mean_interband_ε2_from_800_to_2500_nm": 31}, "structure": {"cell": {"a": 3.15, "c": 12.789}, "sites": [["Sc", "1a", 0, 0, 0], ["Sc", "2g", 0, 0, 0.2468], ["Mo", "1b", 0, 0, 0.5], ["Ru", "2h", 0.5, 0.5, 0.1277], ["Ru", "2h", 0.5, 0.5, 0.3847]], "relaxed_in": "r²SCAN", "starting_structure": "a calculated one from the Alexandria database"}, "ground_state": {"method": "r²SCAN", "program": "dft", "energy_above_hull_meV_per_atom": 60, "magnetic_order": "none"}, "notes_on_the_results": {"notes": ["The free electrons' plasma energy is 4.60 eV (5.3 across c and 2.6 along c). The plasmon is given for light polarised across c, where the crystal conducts best. That polarisation's ε₁ first rises through zero at 1.28 eV, but with an ε₂ of 21 that is too damped to count as a plasmon. The lowest zero that is sharp, or has little loss, is the plasmon at 10.94 eV.", "Up to 8 eV, the mean ε₂ of the transitions between bands has a local peak of 39 at 1.6 eV. For light polarised across c, the ε₂ of the transitions between bands is already over 1 at 0.3 eV, the lowest energy that is looked at, so no onset is given. A clear window, in which it stays under 1 just above the plasmon, is looked for only where the plasmon lies under 5 eV.", "At 633 nm, by axis, ε is 2.7 + 26i across c and −9.9 + 24i along c. Depending on the polarisation, it reflects 56% across c and 65% along c, a contrast of 9 points.", "The absorption of a small sphere of it in water has no strong, clear peak between 0.5 and 5 eV, but rises to 36 μm² per μm³ by 5 eV. The sphere's plasmon needs ε₁ near −3.5 and a small ε₂.", "From 3.27 eV to 4.25 eV, ε₁ is negative for one polarisation and positive for another, and that is the widest of several such stretches. But to count as hyperbolic it has to be larger in size than ε₂ in both, and no such range is 0.05 eV wide. Within that stretch it comes nearest at 4.00 eV, where ε is −3.6 + 18i across c and 5.4 + 21i along c.", "The remaining notes are on the crystal's structure and ground state.", "The crystal lies 60 meV per atom above another structure of this formula, one built by analogy with a form of CeSc₃Ru₄, in space group R-3m."]}, "run_times": {"this_property": ["r²SCAN single point with independent-particle optics (8 atoms, 484 k-points, 242-point k-mesh for the optics, 136 bands, k·p interpolation between the k-points): 1.8 min on 4 vCPUs (Intel Xeon)."]}}